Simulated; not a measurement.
{"formula": "La2Ti4O11", "space_group": "C2/c", "property": "Seebeck coefficient against doping and temperature", "of": {"carriers": "holes"}, "method": {"name": "Boltzmann equation at a constant relaxation time, on HSE06's bands with spin–orbit coupling, as our own script fitted them to its levels and r²SCAN's", "program": "The DFT code and BoltzTraP2 26.3.1", "known_error": "In our only tests with gaps over 1 eV in r²SCAN, on three oxides and TiCoSb, whose gaps reach 2.2 eV, it fell short of all 14 measured coefficients, typically by a third. Our checks add no k-points between the lines that a note describes, so a value can occasionally be off by several times what they show, above all where many bands cross near an edge, as in a supercell."}, "notes": ["Each mass is that of one parabolic band with as many holes and the same conductivity or Seebeck coefficient.", "The values without an axis are for grains of all orientations side by side. In so low a symmetry the axes are the conductivity's principal ones, which are found anew at each doping and temperature.", "While one sign of carrier conducts, the coefficient depends on how the relaxation time changes with energy, and not on its length. The second set of values has scattering in proportion to the density of states, which in doped crystals missed measurements by more, nearly always falling short, and sometimes had the wrong sign.", "Doping only moves the Fermi level in the static crystal's bands, which is crude at 10²¹ per cm³. Phonon drag and polarons are left out, and whether the crystal can be so doped or so heated isn't calculated.", "The remaining notes are on the crystal's structure and ground state.", "In a wide-gap oxide of Ti, V, Nb, Ta, Mo or W, the gap in r²SCAN is typically 0 to 15% below the measured edge of absorption, by our tests."], "caution": "Some of these results are doubtful; see the notes after them.", "structure": {"cell": {"a": 13.886, "b": 5.088, "c": 12.91, "beta": 109.36}, "sites": [["La", "8f", 0.1979, 0.0058, 0.0965], ["Ti", "8f", 0.0299, 0.4535, 0.9029], ["Ti", "8f", 0.1071, 0.0488, 0.3114], ["O", "4e", 0, 0.3391, 0.25], ["O", "8f", 0.0428, 0.1478, 0.6696], ["O", "8f", 0.0673, 0.3546, 0.0556], ["O", "8f", 0.1352, 0.2721, 0.438], ["O", "8f", 0.155, 0.2368, 0.9042], ["O", "8f", 0.2161, 0.1476, 0.2808]], "relaxed_in": "r²SCAN", "starting_structure": "a guess, made by putting other elements into another crystal's structure, and relaxing or resizing it with learned potentials"}, "values": {"net_doping_per_cm3": [1e+18, 1e+19, 1e+20, 1e+21], "seebeck_coefficient_microvolt_per_K": {"300 K": [737, 538, 342, 152], "600 K": [801, 602, 404, 207], "900 K": [841, 642, 444, 247]}, "seebeck_coefficient_with_scattering_by_density_of_states_microvolt_per_K": {"300 K": [677, 479, 284, 114], "600 K": [764, 566, 368, 175], "900 K": [808, 610, 412, 215]}, "seebeck_coefficient_by_axis_microvolt_per_K": {"best conducting": {"300 K": [708, 509, 313, 176], "600 K": [808, 610, 411, null], "900 K": [null, null, null, null]}, "second": {"300 K": [778, 579, 380, 129], "600 K": [794, 596, 398, 206], "900 K": [847, 649, 451, 256]}, "third": {"300 K": [730, 531, 334, 145], "600 K": [797, 599, 401, 204], "900 K": [841, 642, 444, 247]}}, "conductivity_over_relaxation_time_1e18_per_ohm_m_s": {"300 K": [0.0061, 0.061, 0.6, 5.3], "600 K": [0.0041, 0.04, 0.4, 3.7], "900 K": [0.0029, 0.029, 0.29, 2.7]}, "conductivity_over_relaxation_time_by_axis_1e18_per_ohm_m_s": {"best conducting": {"300 K": [0.0086, 0.085, 0.83, 7.0], "600 K": [0.0053, 0.053, 0.53, null], "900 K": [null, null, null, null]}, "second": {"300 K": [0.0066, 0.066, 0.67, 6.3], "600 K": [0.0049, 0.049, 0.48, 4.3], "900 K": [0.0036, 0.036, 0.35, 3.3]}, "third": {"300 K": [0.0031, 0.031, 0.3, 2.6], "600 K": [0.002, 0.02, 0.19, 1.8], "900 K": [0.0014, 0.014, 0.14, 1.3]}}, "fermi_level_below_the_valence_band_top_eV": {"300 K": [-0.16, -0.1, -0.04, 0.03], "600 K": [-0.38, -0.26, -0.14, -0.02], "900 K": [-0.62, -0.44, -0.27, -0.08]}, "conductivity_mass_in_electron_masses": {"300 K": [4.6, 4.6, 4.7, 5.3], "600 K": [7.0, 7.0, 7.0, 7.6], "900 K": [9.6, 9.6, 9.6, 10]}, "seebeck_mass_in_electron_masses": {"300 K": [6.6, 6.6, 6.6, 6.2], "600 K": [5.4, 5.4, 5.4, 5.1], "900 K": [4.9, 4.9, 4.9, 4.8]}, "highest_power_factor_over_relaxation_time_1e10_W_per_m_K2_s": {"300 K": 13, "600 K": 16, "900 K": 17}, "doping_at_that_power_factor_per_cm3": {"300 K": 7e+20, "600 K": 1e+21, "900 K": 1e+21}, "seebeck_coefficient_at_that_power_factor_microvolt_per_K": {"300 K": 177, "600 K": 207, "900 K": 247}, "gap_of_these_bands_eV": 4.87}, "ground_state": {"method": "r²SCAN", "program": "dft", "energy_above_hull_meV_per_atom": 0, "magnetic_order": "none"}, "notes_on_the_results": {"notes": ["The bands are r²SCAN's, corrected by a fit to HSE06's own levels at 36 k-points. Near the edges the fit misses a point that is left out of it by about 6 meV, on average.", "The bands have a gap of 4.87 eV, against a gap of 3.64 eV in r²SCAN with spin–orbit coupling. HSE06 places f bands only roughly, so these results would be unreliable if the narrow f bands of La lay near a band edge, which this calculation doesn't tell.", "The sums count the calculated bands' states within 1.2 eV of the band edges, with BoltzTraP2's limit on the Fermi function's argument (fd._FD_XMAX) set to 60. For the second set, our script finds the mean squared velocity at each energy in bins of 0.005 meV, on up to eight randomly shifted k-meshes.", "BoltzTraP2 interpolated the bands from 327 k-points that symmetry leaves distinct, and misses further points near the edges by about 1 meV. The crystal's lattice planes lie up to 12.2 Å apart, so each k-point near a band edge was put on a line of 12 across the zone, at right angles to those planes. As a check, the sums were repeated with lines of half as many, and with a Fourier series that is smoother from one line to the next, each time with other random shifts. That changes the given tables of Seebeck coefficients and conductivities by 5% or less, with a coefficient's size taken as at least 86 μV/K and at most 500. Any that it changes by over 5%, or doesn't give, is null, as is an axis's coefficient wherever its conductivity is. So is any mass or power factor that rests on one, or itself changes by over 10%, or whose best doping isn't settled.", "The highest power factor is sought among the dopings of 10¹⁷ to 10²¹ per cm³ that give the coefficient the carriers' own sign, and leave the Fermi level within 0.5 eV of the gap. At 600 and 900 K it is still rising at one of those limits."]}, "run_times": {"this_property": ["r²SCAN+SOC single point with band energies, 5 runs (34 atoms, 30 k-points): from 27 s (bands at 6 k-points) to 73 s (bands at 40 k-points) on 16 vCPUs (AMD EPYC), summing to 4.3 min.", "Gaussian-process model of a hybrid's correction to the bands, 3 runs: 1 to 2 s each on 4 vCPUs (AMD EPYC), summing to 4 s.", "HSE06+SOC single point with band energies, 5 runs (34 atoms, 15 k-points, bands at 6 k-points, light settings): 2.1 to 2.4 min each on 32 vCPUs (AMD EPYC), summing to 11 min.", "r²SCAN+SOC single point with band energies, 5 runs (34 atoms, 30 k-points): from 74 s (bands at 50 k-points) to 5.7 min (bands at 49 k-points) on 16 vCPUs (Intel Xeon), summing to 13 min.", "BoltzTraP2, band interpolation and Boltzmann transport, 3 runs (34 atoms, 38 bands): from 32 s to 45 s (both of those: 327 irreducible k-points) on 4 vCPUs (AMD EPYC), summing to 1.9 min.", "Together these used 11 vCPU-hours."]}}